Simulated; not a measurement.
{"property": "the equilibrium shape of a monolayer island, and the repulsion between steps, from series of vicinal faces", "crystal": "hcp Ru", "terrace": "(10-10)", "series": ["Steps on Ru(10-10), by the step's direction"], "method": "Plane-wave PAW DFT in VASP 6.6.1, in r²SCAN+rVV10, PBEsol, RPBE and LDA, with the dataset Ru (made for PBE), a cutoff of 400 eV and 0.3 eV of first-order Methfessel–Paxton smearing, from which the energies are extrapolated to none. In rVV10, b is 11.95. PBEsol relaxed the atoms, keeping their symmetry, until no force passed 0.010 eV/Å, with rough real-space projectors and 12 to 40 k-points in the whole zone. Each method's energy is a single point on that structure, stretched to the method's own bulk lattice, on 64 to 192 k-points in PBEsol and as dense a mesh in the others. Each slab's energy includes a small correction for the truncation of its Ewald sum. The runs have no spin. There is no spin–orbit, zero-point or thermal term. No reconstruction was tried, though some real faces and edges have one. The slabs are about 18 Å thick.", "definitions": "A step's energy is that of a vicinal face, which is a regular staircase of steps one layer high, less that of its terraces, from flat slabs, for each length of step. Where an edge can end in several ways the lowest counts. Elastic and dipolar forces between steps add a strength over the squared width to the lone step's energy. The fit takes that form. Its ± adds in quadrature its standard error, from few points, and its change when the terraces' energy comes from the two flat slabs of the nearest thicknesses in place of a line through all. It leaves out other errors that the points share. These terraces are narrow, and electronic interactions, which can have either sign, may outweigh that term, so a strength isn't resolved if it's within about three errors of zero, or if the energies change little more with the width than in the numerical checks. The ratios and the shape use each step's widest terraces, and not the fit. The shape is Wulff's construction for a large island one layer high at 0 K, from these directions alone. At real temperatures kinks round its corners.", "known_errors": "This method missed our check against eight ratios of step energies from measured island shapes, which are at finite temperature. r²SCAN+rVV10's median error was 14% (PBEsol 12%, LDA 10%, RPBE 21%), against our mark of 5%, and 15% for guessing that all steps are alike. It was within 7% on Cu(111), Cu(100), Al(111) and Pb(111), and 22% high on Pt(111). Those figures are for Al's first slabs, which were 18 Å thick. At 24 Å, with a denser k-mesh and wider smearing, r²SCAN+rVV10's ratio for Al(111) goes from 3% low to 7% low, which puts the wrong step lowest. In PBEsol tests, steps' energies on Cu(111), Cu(100), Ru(0001), Mo(110) and Ir(111) stayed within ±1.5% in slabs 16 to 24 Å thick. Al's were up to 17% higher at 18 Å than at 24 Å with a denser k-mesh and wider smearing. From 24 to 36 Å, four of Al's then stayed within ±3%. One on Ir(110) varied by ±9% from 18 to 30 Å, one on Pb(100) by ±10% from 18 to 24 Å, and one on Pb(111) by ±13% from 18 to 36 Å. On wide terraces of Cu and Ag, a k-mesh 1.7 times as dense each way moved them by 1 to 3%. So a ratio within about 5% of one isn't resolved.", "steps": {"the step along [-12-10]": {"vicinal_faces": ["(20-21)", "(30-31)", "(40-41)"], "terraces'_widths_in_PBEsol_ang": [8.5, 12.7, 16.9], "energies_meV_per_ang": {"PBEsol": [102.5, 100.7, 97.9], "RPBE": [82.2, 80.5, 77.9], "LDA": [107.6, 105.6, 102.9]}, "each_one's_largest_change_in_PBEsol_on_a_thinner_slab_or_a_coarser_k_mesh_meV_per_ang": [4.3, 6.3, 6.8], "fitted_lone_step's_energy_meV_per_ang": {"r²SCAN+rVV10": "105.9 ± 4.2", "PBEsol": "97.3 ± 5.8", "RPBE": "77.3 ± 5.0", "LDA": "102.2 ± 5.9"}, "fitted_strength_of_repulsion_meV_ang": {"r²SCAN+rVV10": "294 ± 147", "PBEsol": "389 ± 233", "RPBE": "379 ± 227", "LDA": "406 ± 230"}, "sides_that_symmetry_makes_alike": 2, "share_of_the_island's_outline_percent": {"r²SCAN+rVV10": 71, "PBEsol": 72, "RPBE": 73, "LDA": 72}}, "the step along [0001]": {"vicinal_faces": ["(2-1-10)", "(3-1-20)", "(4-1-30)", "(6-1-50)"], "terraces'_widths_in_PBEsol_ang": [4.0, 6.7, 9.4, 14.8], "energies_meV_per_ang": {"r²SCAN+rVV10": [275.8, 269.9, 259.0, 260.4], "PBEsol": [270.5, 266.0, 257.3, 256.4], "RPBE": [225.2, 221.4, 211.7, 211.6], "LDA": [283.0, 278.1, 269.5, 268.4]}, "each_one's_largest_change_in_PBEsol_on_a_thinner_slab_or_a_coarser_k_mesh_meV_per_ang": [2.4, 0.5, 1.0, 5.7], "fitted_lone_step's_energy_meV_per_ang": {"r²SCAN+rVV10": "259.2 ± 4.2", "PBEsol": "256.5 ± 4.7", "RPBE": "211.5 ± 4.4", "LDA": "268.4 ± 4.7"}, "fitted_strength_of_repulsion_meV_ang": {"r²SCAN+rVV10": "288 ± 99", "PBEsol": "246 ± 92", "RPBE": "248 ± 99", "LDA": "251 ± 91"}, "sides_that_symmetry_makes_alike": 2, "share_of_the_island's_outline_percent": {"r²SCAN+rVV10": 29, "PBEsol": 28, "RPBE": 27, "LDA": 28}}}, "lowest_step": {"r²SCAN+rVV10": "the step along [-12-10]", "PBEsol": "the step along [-12-10]", "RPBE": "the step along [-12-10]", "LDA": "the step along [-12-10]"}, "ratios_of_energies_to_that_of_the step along [-12-10]": {"the step along [0001]": {"r²SCAN+rVV10": 2.44, "PBEsol": 2.62, "RPBE": 2.72, "LDA": 2.61}}, "island's_greatest_width_divided_by_its_least": {"r²SCAN+rVV10": 2.64, "PBEsol": 2.8, "RPBE": 2.9, "LDA": 2.79}, "bulk_lattices_ang": {"r²SCAN+rVV10": {"a": 2.701, "c": 4.253}, "PBEsol": {"a": 2.687, "c": 4.235}, "RPBE": {"a": 2.728, "c": 4.299}, "LDA": {"a": 2.675, "c": 4.219}}, "doubts": ["Some of these results are doubtful; see the notes after them."], "notes_on_the_results": {"doubts": ["Of the (40-41) face: In r²SCAN+rVV10, spin lowers the thinner slab by 19 meV for each period of step, so that method's values, which are without spin, aren't of its lowest state. The other methods weren't tried with spin.", "Of the (2-1-10) face: In r²SCAN+rVV10, spin lowers the thinner slab by 94 meV for each period of step, so that method's values, which are without spin, aren't of its lowest state. The other methods weren't tried with spin.", "Of the (3-1-20) face: In r²SCAN+rVV10, spin lowers the thinner slab by 171 meV for each period of step, so that method's values, which are without spin, aren't of its lowest state. The other methods weren't tried with spin. Of the second ending: In r²SCAN+rVV10, spin lowers the thinner slab by 36 meV for each period of step, so that method's values, which are without spin, aren't of its lowest state. The other methods weren't tried with spin.", "Of the (4-1-30) face: In r²SCAN+rVV10, spin lowers the thinner slab by 116 meV for each period of step, so that method's values, which are without spin, aren't of its lowest state. The other methods weren't tried with spin. Of the second ending: In r²SCAN+rVV10, spin lowers the thinner slab by 42 meV for each period of step, so that method's values, which are without spin, aren't of its lowest state. The other methods weren't tried with spin.", "Of the (6-1-50) face: In r²SCAN+rVV10, spin lowers the thinner slab by 173 meV for each period of step, so that method's values, which are without spin, aren't of its lowest state. The other methods weren't tried with spin. Of the second ending: In r²SCAN+rVV10, spin lowers the thinner slab by 79 meV for each period of step, so that method's values, which are without spin, aren't of its lowest state. The other methods weren't tried with spin."]}, "run_times": ["r²SCAN+rVV10 fit of a bulk lattice, in VASP (2 atoms): 517 s on 16 vCPUs (AMD EPYC).", "PBEsol fit of a bulk lattice, in VASP (2 atoms): 189 s on 16 vCPUs (AMD EPYC).", "RPBE fit of a bulk lattice, in VASP (2 atoms): 158 s on 16 vCPUs (AMD EPYC).", "LDA fit of a bulk lattice, in VASP (2 atoms): 156 s on 16 vCPUs (AMD EPYC).", "PBEsol relaxation of a slab, in VASP, 19 runs (6 to 30 atoms): 118 to 2,044 s each on 16 vCPUs (AMD EPYC).", "r²SCAN+rVV10 single point of a slab, in VASP, 24 runs (6 to 30 atoms): 173 to 4,552 s each on 16 vCPUs (AMD EPYC, Intel Xeon).", "PBEsol single point of a slab, in VASP, 23 runs (6 to 30 atoms): 111 to 2,031 s each on 16 vCPUs (AMD EPYC, Intel Xeon).", "RPBE single point of a slab, in VASP, 13 runs (6 to 30 atoms): 86 to 2,739 s each on 16 vCPUs (AMD EPYC).", "LDA single point of a slab, in VASP, 13 runs (6 to 30 atoms): 124 to 2,633 s each on 16 vCPUs (AMD EPYC, Intel Xeon).", "PBEsol relaxation of a slab, in VASP, 18 runs (34 to 86 atoms): 365 to 2,671 s each on 32 vCPUs (AMD EPYC, Intel Xeon).", "r²SCAN+rVV10 single point of a slab, in VASP, 26 runs (34 to 86 atoms): 223 to 9,528 s each on 32 vCPUs (AMD EPYC, Intel Xeon).", "PBEsol single point of a slab, in VASP, 28 runs (34 to 86 atoms): 549 to 5,425 s each on 32 vCPUs (AMD EPYC, Intel Xeon).", "RPBE single point of a slab, in VASP, 10 runs (38 to 86 atoms): 842 to 5,418 s each on 32 vCPUs (AMD EPYC, Intel Xeon).", "LDA single point of a slab, in VASP, 10 runs (38 to 86 atoms): 732 to 4,423 s each on 32 vCPUs (AMD EPYC, Intel Xeon)."]}